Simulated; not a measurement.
{"formula": "CaAg3F6", "space_group": "Cmmm", "property": "magnetic ground state among collinear orders", "method": {"name": "r²SCAN", "program": "dft", "known_error": "On insulators without a U in our tests, it told rightly whether a magnet has a net moment or is an antiferromagnet in 124 of 135, missed measured ordered moments by 0.4 μB on average, and gave an order to 9 of 22 that really have none. Its competing phases and elements may have used any of our builds. Put on one zero, their energies agreed within 0.13 meV per atom in nine of ten, but about one magnetic run in fifty ended in another state."}, "notes": ["The moments are spins alone, and a site's is that within a sphere whose radius is about 0.4 of its atom's shortest bond.", "A label such as Ag1 counts that element's sites, in the structure's order."], "caution": "Some of these results are doubtful; see the notes after them.", "structure": {"cell": {"a": 7.28, "b": 11.587, "c": 3.736}, "sites": [["Ag", "2a", 0, 0, 0], ["Ag", "4f", 0.25, 0.25, 0.5], ["Ca", "2b", 0.5, 0, 0], ["F", "4j", 0, 0.3825, 0.5], ["F", "8p", 0.2173, 0.1177, 0]], "relaxed_in": "r²SCAN", "starting_structure": "a calculated one from the Alexandria database"}, "values": {"magnetic_order": "antiferromagnetic", "kind_of_order_is_decided_in_this_method": false, "net_moment_μB_per_formula_unit": 0.0, "site_moments_μB": {"Ag1": [0.45, -0.45], "F2": [0.09, -0.09]}, "list_of_orders": [{"order": "the ground state's order (spins opposed in all of the Ag1–Ag1 pairs at 3.74 Å and none at 6.84 Å)", "energy_meV_per_magnetic_atom": -1.0}, {"order": "spins opposed in none of the Ag1–Ag1 pairs at 3.74 Å and all at 6.84 Å", "energy_meV_per_magnetic_atom": -0.8}, {"order": "spins opposed in none of the Ag1–Ag1 pairs at 3.74 Å and half at 6.84 Å", "energy_meV_per_magnetic_atom": -0.8}, {"order": "spins opposed in half of the Ag1–Ag1 pairs at 3.74 Å and half at 6.84 Å", "energy_meV_per_magnetic_atom": -0.7}, {"order": "parallel spins", "energy_meV_per_magnetic_atom": 0}]}, "ground_state": {"method": "r²SCAN", "program": "dft", "energy_above_hull_meV_per_atom": 62}, "notes_on_the_results": {"notes": ["By their coarse meshes of k-points, the list's energies can be several meV off.", "In a separate calculation of its elastic constants at 0 K, a strain lowered the structure's energy, so it came out mechanically unstable. These values are for it undistorted.", "The magnetic order is undecided, since the lowest states are too close to rank with confidence. One of them has a net moment of 1.0 μB per formula unit, and the values are for another. Spins are opposed in all of the Ag1–Ag1 pairs at 3.74 Å. The spins form alternating (001) layers, 3.7 Å apart.", "This is the lowest state found from nine collinear starts. The list's distances and energies, per magnetic atom, are from rougher runs with fewer k-points, on the structure relaxed from parallel spins. With the full k-points, and relaxed only where that promised a gain, this state lies 1.0 meV per magnetic atom below parallel spins. Relaxing this order promised next to no gain, so its structure is the one to which the parallel start relaxed. The gap depends on the order: in r²SCAN and on the same k-points, another state, with a net moment of 1.0 μB per formula unit, has a gap that is 0.25 eV narrower. The list leaves out further states, from −0.2 up. The atoms that count as magnetic here are 1/3 of the Ag.", "Without a U, the gap in r²SCAN of a compound with moments on an open d shell can be several times too narrow."]}}